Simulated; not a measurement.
{"material": "amorphous Si₅₃Y₂₄Sr₁₇La₆ oxynitride with 18% N", "family": "silicate glasses and oxynitrides", "design": {"base": "Si", "second": "Sr", "second_percent": 17, "third": "Y", "third_percent": 24, "fourth": "La", "fourth_percent": 6, "nitrogen": 18}, "nominal_atomic_percent": {"La": 2.36, "N": 10.92, "O": 49.73, "Si": 20.86, "Sr": 6.69, "Y": 9.44}, "method": "One cell of this glass, which learned potentials quenched from the melt and DFT then relaxed. One cell's values scatter about the glass's. Springs kept the hot anions from pairing. So fast a quench leaves more disorder than a real glass has, and the composition may really crystallise or unmix. VASP then calculated the cells in r²SCAN+rVV10 at one k-point, without spin. A cell counts as relaxed if no force is over 0.15 eV/Å. A learned potential proposes how the ions follow a strain or a field, and directions in which it slides are pinned. That can leave one cell's modulus a fifth too high. The moduli are Voigt's averages, an upper bound. Neighbours are counted within 1.32 times the cation's usual distance to its three nearest anions, and their means are over the cations. The mean bond length averages each kind of bond's median. The formation energy is from the elements' crystals and molecules, whose runs had their own cutoff and k-meshes, with no correction. The electrons' responses are plain r²SCAN's. The spectrum is of independent electrons on a finer mesh, with the empty bands raised by HSE06's shift. Tauc's line is fitted where α is 30,000 to 200,000 per cm, and no gap is given where it ends well below the cells' lowest transitions. The index is at 633 nm, from ε∞ in a finite field, with that spectrum's dispersion.", "check_against_measurements": {"summary": "Against measurements on dense films and bulk glasses of oxides and oxynitrides, this method's mean error, and its root-mean-square error in a change, were: density 1% low and 5% (45 cases); Young's modulus 18% low and 21% (29 cases); index 1% high and 3% (34 cases); dielectric constant κ 3% low and 37% (76 cases); Tauc gap 13% low and 23% (31 cases, and 1 with no value). Over amorphous materials of all sorts, they were 1% high and 2% for 50 bond lengths, and 1% high and 13% for 53 coordination numbers. No formation energy or thermal conductivity was compared.", "properties": {"density": {"bar": "met", "least_change_taken_as_resolved": "12%"}, "Young's modulus": {"bar": "missed, with an error in a change of 21% (23% among films), against a bar of 11% and 64% for predicting no change", "least_change_taken_as_resolved": "26%"}, "refractive index": {"bar": "missed, with an error in a change of 4.1% among films, against a bar of 3.5% and 19% for predicting no change", "least_change_taken_as_resolved": "7%"}, "dielectric constant κ": {"bar": "missed, with an error in a change of 37% (45% among films), against a bar of 15% and 90% for predicting no change", "least_change_taken_as_resolved": "57%"}, "Tauc gap": {"bar": "missed, with an error in a change of 23%, against a bar of 9% and 39% for predicting no change", "least_change_taken_as_resolved": "26%"}, "mean bond length": {"bar": "missed, with an error in a change of 2.7% among films, against a bar of 2% and 22% for predicting no change", "least_change_taken_as_resolved": "4%"}, "mean coordination number": {"bar": "missed, with an error in a change of 13% (15% among films), against a bar of 10% and 69% for predicting no change", "least_change_taken_as_resolved": "17%"}}}, "atoms_in_the_cell": {"La": 3, "N": 11, "O": 51, "Si": 21, "Sr": 6, "Y": 10}, "density_g_per_cm3": 3.922, "youngs_modulus_gpa": 72.715, "mean_coordination": 5.2, "mean_bond_length_angstrom": 2.134, "formation_energy_ev_per_atom": -2.977, "static_dielectric_constant": 11.884, "refractive_index": 1.808, "tauc_gap_ev": 4.705, "bulk_modulus_gpa": 74.242, "shear_modulus_gpa": 27.198, "electronic_dielectric_constant": 3.192, "hse06_gap_between_levels_at_gamma_ev": 4.205, "failures": [], "structure_from_the_learned_potential": {"cubic_cell_side_angstrom": 11.301, "positions_angstrom": {"La": [[8.003, 9.303, 0.641], [2.825, 10.05, 9.104], [2.927, 6.203, 1.914]], "N": [[5.566, 6.318, 3.45], [8.0, 4.993, 11.097], [4.462, 4.986, 0.451], [4.431, 10.343, 10.921], [9.043, 1.542, 4.383], [4.39, 0.766, 8.781], [10.65, 3.901, 4.237], [0.767, 8.076, 9.482], [5.98, 7.964, 11.146], [10.031, 2.916, 6.718], [9.219, 7.361, 4.859]], "O": [[7.274, 4.386, 4.835], [1.842, 0.761, 4.068], [4.939, 6.565, 6.228], [4.443, 8.25, 8.168], [0.378, 9.484, 0.328], [1.886, 4.727, 3.478], [3.083, 6.808, 4.438], [10.81, 0.49, 6.288], [4.092, 2.924, 7.057], [10.469, 7.373, 7.623], [8.169, 0.886, 6.851], [8.704, 9.975, 4.62], [4.522, 5.737, 8.905], [1.729, 10.851, 1.842], [0.898, 6.96, 0.793], [1.453, 3.109, 5.917], [0.116, 3.595, 9.076], [6.209, 2.844, 8.616], [8.791, 0.04, 10.877], [4.011, 10.887, 3.136], [0.101, 5.194, 6.516], [7.669, 6.441, 8.647], [6.656, 10.552, 9.423], [10.687, 10.032, 8.273], [8.726, 2.279, 1.077], [1.58, 0.309, 10.481], [9.333, 7.858, 1.962], [10.796, 9.306, 5.761], [4.869, 8.769, 4.434], [4.71, 3.915, 4.437], [9.1, 8.754, 9.72], [1.664, 10.347, 6.951], [8.839, 4.207, 8.667], [8.22, 9.008, 7.039], [6.345, 9.834, 2.438], [2.564, 6.298, 7.245], [5.975, 1.369, 11.101], [10.1, 6.101, 9.931], [3.1, 1.799, 1.873], [2.214, 5.224, 10.223], [8.728, 5.581, 2.634], [6.07, 1.623, 3.533], [2.919, 8.239, 11.039], [0.059, 4.247, 1.581], [8.935, 11.084, 2.05], [4.153, 8.537, 1.852], [6.474, 4.054, 2.398], [9.381, 1.827, 9.201], [11.006, 0.815, 0.903], [11.105, 6.346, 3.188], [3.791, 3.286, 9.721]], "Si": [[3.811, 4.898, 10.183], [1.226, 8.151, 11.077], [4.863, 9.518, 2.97], [4.527, 8.782, 0.195], [2.695, 0.502, 2.752], [4.674, 7.141, 4.637], [9.463, 6.891, 3.301], [9.351, 0.81, 0.862], [5.382, 0.156, 10.085], [0.079, 10.374, 6.838], [8.576, 5.556, 9.638], [4.071, 6.749, 7.682], [0.302, 4.686, 3.142], [11.255, 3.729, 5.795], [10.489, 8.398, 8.874], [5.999, 4.73, 3.849], [9.077, 8.837, 5.656], [4.621, 2.451, 8.554], [10.05, 3.075, 8.425], [0.879, 11.014, 0.474], [9.424, 1.458, 5.984]], "Sr": [[6.334, 2.498, 6.021], [10.866, 11.153, 3.671], [8.724, 5.636, 6.501], [2.657, 1.117, 6.203], [1.48, 2.83, 11.032], [0.732, 7.259, 5.463]], "Y": [[8.653, 3.367, 3.171], [5.169, 2.36, 1.761], [0.714, 5.811, 8.649], [7.467, 0.046, 3.679], [10.154, 5.918, 0.802], [3.012, 4.597, 5.551], [6.398, 5.934, 1.067], [8.669, 11.017, 8.654], [6.649, 8.313, 8.815], [7.625, 2.811, 10.32]]}}, "structure_relaxed_by_dft": {"cubic_cell_side_angstrom": 11.282, "positions_angstrom": {"La": [[7.978, 9.293, 0.631], [2.806, 10.025, 9.093], [2.897, 6.177, 1.9]], "N": [[5.584, 6.323, 3.471], [7.977, 4.988, 11.074], [4.457, 4.988, 0.465], [4.426, 10.332, 10.917], [9.056, 1.524, 4.36], [4.372, 0.768, 8.771], [10.619, 3.879, 4.221], [0.767, 8.061, 9.463], [5.977, 7.955, 11.118], [10.013, 2.898, 6.704], [9.214, 7.333, 4.848]], "O": [[7.257, 4.37, 4.839], [1.849, 0.738, 4.078], [4.927, 6.563, 6.227], [4.41, 8.248, 8.163], [0.382, 9.48, 0.319], [1.883, 4.718, 3.5], [3.078, 6.814, 4.422], [10.793, 0.478, 6.289], [4.074, 2.94, 7.056], [10.452, 7.36, 7.601], [8.14, 0.873, 6.819], [8.725, 9.947, 4.596], [4.517, 5.729, 8.891], [1.739, 10.836, 1.834], [0.893, 6.964, 0.807], [1.446, 3.103, 5.91], [0.126, 3.586, 9.059], [6.202, 2.831, 8.604], [8.767, 0.046, 10.858], [4.027, 10.882, 3.117], [0.083, 5.181, 6.503], [7.65, 6.43, 8.609], [6.637, 10.539, 9.393], [10.665, 10.008, 8.264], [8.708, 2.283, 1.077], [1.571, 0.336, 10.453], [9.316, 7.841, 1.94], [10.793, 9.273, 5.747], [4.869, 8.771, 4.441], [4.695, 3.907, 4.426], [9.072, 8.731, 9.703], [1.669, 10.312, 6.946], [8.837, 4.208, 8.647], [8.209, 8.996, 7.02], [6.348, 9.811, 2.434], [2.547, 6.29, 7.234], [5.969, 1.369, 11.081], [10.077, 6.107, 9.911], [3.094, 1.812, 1.877], [2.207, 5.233, 10.22], [8.713, 5.559, 2.621], [6.102, 1.649, 3.513], [2.917, 8.23, 11.013], [0.103, 4.243, 1.561], [8.918, 11.066, 2.054], [4.145, 8.514, 1.855], [6.453, 4.063, 2.393], [9.363, 1.819, 9.179], [10.988, 0.824, 0.913], [11.087, 6.322, 3.173], [3.785, 3.288, 9.718]], "Si": [[3.806, 4.902, 10.176], [1.225, 8.14, 11.056], [4.862, 9.498, 2.965], [4.519, 8.768, 0.195], [2.7, 0.507, 2.753], [4.668, 7.139, 4.636], [9.446, 6.873, 3.285], [9.332, 0.812, 0.865], [5.368, 0.157, 10.068], [0.081, 10.343, 6.83], [8.554, 5.552, 9.612], [4.055, 6.74, 7.673], [0.302, 4.665, 3.138], [11.226, 3.715, 5.777], [10.467, 8.377, 8.863], [5.985, 4.727, 3.849], [9.074, 8.809, 5.643], [4.608, 2.447, 8.55], [10.036, 3.066, 8.405], [0.88, 11.011, 0.468], [9.41, 1.445, 5.968]], "Sr": [[6.318, 2.489, 6.023], [10.853, 11.115, 3.66], [8.699, 5.615, 6.477], [2.636, 1.12, 6.226], [1.486, 2.841, 11.032], [0.739, 7.231, 5.444]], "Y": [[8.61, 3.344, 3.172], [5.17, 2.364, 1.746], [0.709, 5.791, 8.627], [7.458, 0.035, 3.699], [10.149, 5.897, 0.796], [3.009, 4.578, 5.551], [6.399, 5.947, 1.076], [8.648, 11.001, 8.637], [6.628, 8.297, 8.797], [7.614, 2.803, 10.302]]}}, "run_times": ["melt and quench on the learned potential PET-MAD-S 1.6 (with VASP's single points, to correct its pressure), 6 runs (99 to 104 atoms): 5,600 to 6,620 s each on 4 vCPUs (AMD EPYC).", "r²SCAN+rVV10 relaxation in VASP, 6 runs (99 to 104 atoms): 480 to 1,334 s each on 16 vCPUs (AMD EPYC).", "r²SCAN response to a field in VASP, 4 runs (99 to 104 atoms): 1,636 to 2,183 s each on 16 vCPUs (AMD EPYC, Intel Xeon).", "r²SCAN+rVV10 force constants in VASP, 4 runs (99 to 104 atoms): 671 to 975 s each on 16 vCPUs (AMD EPYC).", "r²SCAN+rVV10 elastic constants in VASP, 6 runs (99 to 104 atoms): 878 to 1,737 s each on 16 vCPUs (AMD EPYC, Intel Xeon).", "HSE06 levels in VASP, 4 runs (99 to 104 atoms): 270 to 319 s each on 16 vCPUs (AMD EPYC, Intel Xeon).", "r²SCAN optical spectrum in VASP, 4 runs (99 to 104 atoms): 535 to 1,151 s each on 16 vCPUs (AMD EPYC)."]}